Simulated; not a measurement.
{"fragment": "CH2CHCCH", "formula": "C4H4", "face": "hexagonal MoSi₂(10-11)", "about": "Part of a network of reactions for the thermal atomic layer deposition of MoSi2 on itself. The slab was cut from the crystal at rev-vdW-DF2's lattice (a = 4.612, c = 6.600 Å), and is 6.8 Å thick, with its lowest 45% of atoms held and Si outermost. In rev-vdW-DF2 it had the lowest surface energy, by only 0.7%, of 24 endings of 6 low-index faces that aren't polar, each in its smallest cell, at chemical potentials midway between those of the film's equilibria with its two neighbouring solids. In rev-vdW-DF2's tests of this slab with Cl, CO and an adatom, a finer k-mesh than the energies' moved an energy of adsorption by up to 0.02 eV (1.5%), a wider cell (where the site was the same) by 0.02 eV (1.3%), and more held layers by 0.03 eV (2.0%), where the percentages are of those energies' mean size. The solid MoSi2 of a cycle's reactions is the usual form, against which this one's static energy is +0.028 eV an atom in rev-vdW-DF2. The film is taken to be this form of the crystal, though it may grow in another, or be amorphous.", "method": "Plane-wave PAW DFT. rev-vdW-DF2 made the structures and vibrations, from starts that learned potentials proposed, and r²SCAN+rVV10, optB88-vdW and RPBE are single points on those structures. optB88-vdW is close kin to rev-vdW-DF2, so their agreement shows little, and RPBE has no dispersion, so it binds large fragments too weakly. A star marks what is adsorbed. Each fragment is alone in its cell on a clean face, where a film that grows is crowded and rough. Energies are electronic, with no zero-point energy unless they say so. The slab is Mo18Si42, with its lowest 27 atoms held, in a cell of 1.07 nm² by 22.5 Å, with a dipole correction. Its k-mesh is 2×2 shifted for structures and 3×3 for energies, which are extrapolated from a Gaussian smearing of 0.2 eV. Each energy had a search for lower electronic states. rev-vdW-DF2's also tested for a magnet, and the other methods have spin only where it found one. Free molecules and solids were relaxed in rev-vdW-DF2 too, in cells and meshes of their own, and each method has one cutoff for them and the slab. Atoms count as bonded within 1.22 times the sum of their covalent radii plus 0.1 Å, and hollows of different stacking aren't told apart. Wavenumbers are with the slab held still, so by the reduced mass the stretch of a bond to one of its atoms is too low, by up to about half where that atom is much the lighter.", "search": "The learned potential PET-MAD relaxed 112 starts, which were made by docking it at random sites. It then tried 64 changes to the lowest. Another learned potential relaxed 144 more starts. DFT relaxed 2 of the proposed structures.", "known_errors": ["Against 9 binding energies of H, O and small molecules on Ru, Rh and Ir, derived from measurements, the mean absolute error was 0.33 eV (29% of the mean size) in rev-vdW-DF2, 0.49 (43%) in r²SCAN+rVV10, 0.33 (29%) in optB88-vdW and 0.29 (25%) in RPBE. In rev-vdW-DF2, all of them were too strong. RPBE's error is mostly that of NH₃ and two alkanes, which it binds too weakly or not at all. In rev-vdW-DF2, 7 differences between them of over 0.2 eV (0.61 on average) were 25% off, and 100% had the right sign. So rev-vdW-DF2 missed our pass mark (0.2 eV and 25%, with differences under 50% off and 85% right in sign). Trends between faces are barely tested. No measured case had a halogen, a precursor or a large ligand, or was on Mo or a compound.", "A random 75 early fragments were searched again, about three times as hard and from another seed. In rev-vdW-DF2 that found a state over 0.1 eV lower (3% of a mean formation energy) in 6 of them, by at most 0.8 eV. The larger ones among them had had about 50 to 65 starts on PET-MAD, where later ones have 112."], "first_starts_that_became_something_else_on_PET-MAD": {"CH2CHCHC*": 1, "cyclo[C(CH)CH2CH]*": 1}, "adsorption_energy_eV": {"reaction": "CH2CHCCH(g) → CH2CHCCH*", "rev-vdW-DF2": -3.57, "r²SCAN+rVV10": -3.97, "optB88-vdW": -3.39, "RPBE": -2.42, "range": "1.55 eV, 46% of their mean size (0.58 eV without RPBE)", "signs": "agree"}, "formation_energy_eV": {"reaction": "4 CH4(g) → CH2CHCCH* + 6 H2(g)", "rev-vdW-DF2": 3.33, "r²SCAN+rVV10": 3.66, "optB88-vdW": 3.4, "RPBE": 4.7, "range": "1.37 eV, 36% of their mean size (0.33 eV without RPBE)", "signs": "agree"}, "desorption": {"about": "Whole, by detailed balance with an ideal gas, assuming that every collision sticks with no barrier, on 15 sites a nm². It may react sooner. The adsorbate's atoms vibrate harmonically on a rigid slab, with imaginary modes and those under 50 cm⁻¹ raised to that, which understates the entropy of what is loosely bound.", "°C": [200, 300, 400], "rev-vdW-DF2_zero_point_change_on_adsorbing_eV": 0.09, "free_energy_of_adsorption_at_10_Pa_eV": {"rev-vdW-DF2": [-2.01, -1.69, -1.37], "r²SCAN+rVV10": [-2.41, -2.08, -1.76], "optB88-vdW": [-1.83, -1.51, -1.19], "RPBE": [-0.86, -0.54, -0.21]}, "log10_rate_constant_per_s": {"rev-vdW-DF2": [-17.4, -10.8, -6.3], "r²SCAN+rVV10": [-21.6, -14.3, -9.2], "optB88-vdW": [-15.5, -9.3, -4.9], "RPBE": [-5.1, -0.7, 2.4], "range": [16.5, 13.6, 11.6], "range_without_RPBE": [6.1, 5.0, 4.3]}}, "in_rev-vdW-DF2": {"bonded": "C to 1 Mo and 1 Si (×2); C to 1 Si (×2)", "bonds_to_the_slab_Å": {"C1–Si(s)": [1.88], "C1–Mo(s)": [2.31], "C3–Si(s)": [1.94], "C3–Mo(s)": [2.3], "C4–Si(s)": [1.97], "C6–Si(s)": [1.91]}, "own_bonds_Å": {"C1–H2": 1.1, "C1–C3": 1.42, "C3–C4": 1.51, "C4–H5": 1.1, "C4–C6": 1.52, "C6–H7": 1.1, "C6–H8": 1.1}, "bader_charge_e": -2.67, "bader_charges_e": {"C1": -0.87, "H2": 0.04, "C3": -0.76, "C4": -0.52, "H5": 0.02, "C6": -0.64, "H7": 0.03, "H8": 0.03}, "work_function_eV": {"clean": 5.07, "with_it": 4.44}, "d_band_centre_of_the_bonded_atoms_when_clean_eV": -0.1, "largest_move_of_a_slab_atom_Å": 0.43, "wavenumbers_cm-1": "199 275 354 384 419 490 549 587 648 714 764 878 947 1034 1074 1102 1140 1213 1280 1378 2911 2923 2982 3018", "poses_and_their_eV_above_it_on_the_structures_mesh": [["C to 1 Mo and 1 Si (×2); C to 1 Si (×2)", 0.0], ["C to 1 Mo and 1 Si (×2); C to 1 Si (×2)", 0.3]], "structure_Å": "C1 0.00 0.00 0.81; H2 0.58 -0.43 1.63; C3 0.03 1.40 0.61; C4 0.94 2.33 1.39; H5 1.34 1.83 2.29; C6 0.36 3.71 1.65; H7 1.05 4.33 2.24; H8 -0.62 3.67 2.17; Mo(s) 1.04 0.42 -1.22; Si(s) -1.44 -0.96 0.08; Si(s) -0.92 2.12 -0.93; Si(s) 2.30 2.42 -0.02; Si(s) 0.15 4.46 -0.09"}, "run_times": ["a search for a fragment's poses with the learned potential PET-MAD (68 atoms): 698 s on 16 vCPUs (Intel Xeon).", "relaxations with a learned potential, and not DFT (68 atoms): 19 s on one shared H100.", "rev-vdW-DF2 relaxation of a slab, 3 runs (60 to 68 atoms): 35 to 64 s each on 16 vCPUs (AMD EPYC, Intel Xeon).", "rev-vdW-DF2 single point on a slab, with a search for lower electronic states, 3 runs (60 to 68 atoms): 17 to 202 s each on 16 vCPUs (AMD EPYC).", "r²SCAN+rVV10 single point on a slab, with a search for lower electronic states, 2 runs (60 to 68 atoms): 61 to 140 s each on 16 vCPUs (AMD EPYC, Intel Xeon).", "optB88-vdW single point on a slab, with a search for lower electronic states, 2 runs (60 to 68 atoms): 21 to 101 s each on 16 vCPUs (AMD EPYC, Intel Xeon).", "RPBE single point on a slab, with a search for lower electronic states, 2 runs (60 to 68 atoms): 18 to 34 s each on 16 vCPUs (AMD EPYC, Intel Xeon).", "rev-vdW-DF2 force constants of an adsorbate by finite differences in the DFT code, 2 runs (68 atoms): 165 to 245 s each on 16 vCPUs (AMD EPYC, Intel Xeon)."]}